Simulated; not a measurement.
{"formula": "SrSnO3", "space_group": "C2/c", "property": "electric field gradients and quadrupole couplings", "method": {"name": "r²SCAN", "program": "dft", "known_error": "In our tests on 74 crystals, 83 quadrupole couplings of various elements lay typically 10% from the measured ones, and within 25% four times in five, though small ones can be far off."}, "notes": ["The gradients are for atoms at rest. Vzz is the tensor's principal value of largest size. A coupling is the size of eQVzz/h, for the isotope's tabulated quadrupole moment Q (Stone, IAEA, INDC(NDS)-0833, 2021). A site's number counts its element's sites in the structure's order.", "Spin–orbit coupling is left out, which can move the gradients at and beside Sn. In our tests it moved some heavy elements' by next to nothing, and Bi's in Bi₂Se₃ by over half.", "The remaining notes are on the crystal's structure and ground state.", "The gap in r²SCAN is typically 20 to 30% too narrow, by our tests."], "caution": "Some of these results are doubtful; see the notes after them.", "values": {"sites": {"Sr": {"Vzz_1e21_V_per_m2": 4.2, "asymmetry": 0.61, "isotope": "87Sr", "quadrupole_coupling_size_MHz": 30.9, "highest_NQR_line_MHz": 5.0}, "Sn1": {"Vzz_1e21_V_per_m2": 9.92, "asymmetry": 0.5}, "Sn2": {"Vzz_1e21_V_per_m2": -12.2, "asymmetry": 0.17}, "O1": {"Vzz_1e21_V_per_m2": -4.07, "asymmetry": 0.79, "Vzz_axis": "at 68° to its shortest bond (to Sn)", "isotope": "17O", "quadrupole_coupling_size_MHz": 2.52, "highest_NQR_line_MHz": 0.69}, "O2": {"Vzz_1e21_V_per_m2": 6.44, "asymmetry": 0.95, "Vzz_axis": "at 41° to its shortest bond (to Sn)", "isotope": "17O", "quadrupole_coupling_size_MHz": 3.99, "highest_NQR_line_MHz": 1.06}, "O3": {"Vzz_1e21_V_per_m2": 8.0, "asymmetry": 0.07, "Vzz_axis": "towards a neighbouring Sn", "isotope": "17O", "quadrupole_coupling_size_MHz": 4.95, "highest_NQR_line_MHz": 1.48}}}, "measured": ["Measured on SrSnO3 (Pnma): field gradient asymmetry 0.73 (for Sr, by nuclear magnetic resonance).", "Measured on SrSnO3 (Pnma): quadrupole coupling 31.6 MHz (for Sr, for ⁸⁷Sr, by nuclear magnetic resonance)."], "structure": {"cell": {"a": 11.175, "b": 9.969, "c": 5.471, "beta": 93.51}, "sites": [["Sr", "8f", 0.2138, 0.1091, 0.2851], ["Sn", "4e", 0, 0.42, 0.25], ["Sn", "4e", 0, 0.7651, 0.25], ["O", "8f", 0.0964, 0.4242, 0.9306], ["O", "8f", 0.0985, 0.2858, 0.4524], ["O", "8f", 0.1347, 0.1179, 0.8647]], "relaxed_in": "r²SCAN", "starting_structure": "a calculated one from the Alexandria database"}, "ground_state": {"method": "r²SCAN", "program": "dft", "energy_above_hull_meV_per_atom": 116, "magnetic_order": "none"}, "notes_on_the_results": {"notes": ["By Löwdin's projections, O1's p orbital along the axis of Vzz holds 1.75 electrons, and the two across it 1.65 each on average; O2's p orbital along the axis of Vzz holds 1.57 electrons, and the two across it 1.74 each on average; O3's p orbital along the axis of Vzz holds 1.54 electrons, and the two across it 1.75 each on average. These counts move charge from anions to cations, so they compare only between sites with like neighbours, and to about 0.03 electron. In our tests such counts followed large changes of a gradient, but not always those of about 10%.", "Where the asymmetry is near 1, Vzz's sign and axis say little.", "The remaining notes are on the crystal's structure and ground state.", "The crystal lies 116 meV per atom above another structure of this formula, a measured one (COD 9014162) in space group Pnma."]}, "run_times": {"this_property": ["r²SCAN single point with electric field gradients (20 atoms, 128 k-points): 10 s on 16 vCPUs (AMD EPYC).", "r²SCAN single point (20 atoms, 128 k-points): 12 s on 16 vCPUs (AMD EPYC).", "Together these used 5.9 vCPU-minutes."]}}